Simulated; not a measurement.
{"formula": "TlSbO2", "space_group": "C2/c", "property": "lattice thermal conductivity", "of": {"temperature_K": 300}, "method": {"name": "the phonons' Boltzmann equation with three-phonon, four-phonon and isotope scattering, and wave-like tunnelling between branches, on forces from r²SCAN+rVV10", "program": "The DFT code, phono3py 4.13 and FourPhonon 1.3, with our own scripts for the force constants", "known_error": "In our test of r²SCAN+rVV10 near 300 K on 14 crystals of layers or chains, and none of molecules, it was typically a factor of 1.4 from the measured value, and mostly too high."}, "notes": ["The crystal is taken as perfectly ordered, and any mixing of its elements on one kind of site, as in a solid solution, would usually lower the conductivity, and greatly if their masses differ widely.", "The conductivity is a mean over directions, for the perfect lattice as it is at 0 K, whether or not that survives to this temperature.", "The force constants were fitted to the forces in 178 randomly displaced supercells, with Born charges found by perturbation theory with r²SCAN.", "Across weak bonds the value is the least sure: in three layered crystals, other random supercells moved it by 11 to 24%, and the ratio of the best direction to the worst by up to 37%.", "The strongest bonds set the cubic forces' share, which says little of a loosely held atom.", "The carriers' medians are weighted by the heat that each mode carries, and that of the free path needn't be the product of the other two. These medians follow whichever modes still carry the heat, so more scattering can raise them.", "The carriers' speed along a direction is only its part that way, and the figures that name no direction are of the mean.", "Branches are counted from the lowest at each wavevector.", "The phonons' mesh has 1,386 wavevectors, and a listed mode's share of the heat is that of all its equivalent wavevectors together. The modes nearest Γ also stand for the longer waves that the mesh misses, so their shares, and those of the lowest frequencies, depend on the mesh.", "Tunnelling between branches is in the conductivity, and is left out of the shares of the heat and of the medians.", "Wavevectors q are in the reciprocal axes of the conventional cell.", "The vibrations are calculated without spin–orbit coupling, which can shift them with such heavy atoms.", "The remaining notes are on the crystal's structure and ground state.", "The gap in r²SCAN+rVV10 is typically 20 to 30% too narrow, by our tests."], "values": {"conductivity_W_per_m_K": 2.2, "conductivity_by_axis_W_per_m_K": {"a": 2.5, "b": 0.94, "c": 3.5}, "principal_conductivities_W_per_m_K": [0.94, 2.1, 3.5], "isotopically_pure_conductivity_W_per_m_K": 2.2, "conductivity_in_100_nm_grains_W_per_m_K": 1.7, "conductivity_by_axis_within_one_100_nm_grain_W_per_m_K": {"a": 2.0, "b": 0.67, "c": 2.7}, "frequency_below_which_heat_is_carried_in_100_nm_grains_cm-1": {"50%": 41, "90%": 365}, "percent_of_heat_by_the_lowest_three_branches_in_100_nm_grains": 54, "lattice_thermal_diffusivity_mm2_per_s": 1.2, "isochoric_heat_capacity_MJ_per_m3_K": 1.77, "heat_carriers": {"median_free_path_nm": 13, "median_speed_km_per_s": 1.7, "median_lifetime_ps": 11, "percent_of_heat_capacity_that_carries_half_the_heat": 2.3}, "heat_carriers_along_the_best_direction": {"median_speed_km_per_s": 1.9, "median_lifetime_ps": 8.0, "percent_of_heat_capacity_that_carries_half_the_heat": 2.2}, "heat_carriers_along_the_worst_direction": {"median_speed_km_per_s": 0.97, "median_lifetime_ps": 17, "percent_of_heat_capacity_that_carries_half_the_heat": 0.43}, "frequency_below_which_heat_is_carried_cm-1": {"50%": 32, "90%": 337}, "percent_of_heat_by_frequency_cm-1": {"0 to 50": 66, "50 to 100": 9, "100 to 150": 1, "150 to 200": 4, "200 to 250": 6, "250 to 300": 3, "300 to 350": 3, "350 to 400": 3, "400 to 450": 2, "over 450": 4}, "percent_of_heat_by_branch": {"1": 19, "2": 20, "3": 26, "4": 3, "5": 2, "6": 3, "7 to 24": 28}, "modes_that_carry_the_most_heat": [{"branch": 3, "at": "q = (1/9, 0, −1/11)", "equivalent_wavevectors": 2, "frequency_cm-1": 23, "speed_km_per_s": 3.8, "lifetime_ps": 65, "percent_of_heat": 3.3}, {"branch": 3, "at": "q = (1/9, 1/7, −1/11)", "equivalent_wavevectors": 4, "frequency_cm-1": 25, "speed_km_per_s": 3.5, "lifetime_ps": 41, "percent_of_heat": 2.9}, {"branch": 3, "at": "q = (0, 0, 1/11)", "equivalent_wavevectors": 2, "frequency_cm-1": 24, "speed_km_per_s": 3.6, "lifetime_ps": 36, "percent_of_heat": 1.7}, {"branch": 3, "at": "q = (0, 1/7, 0)", "equivalent_wavevectors": 2, "frequency_cm-1": 8, "speed_km_per_s": 1.7, "lifetime_ps": 220, "percent_of_heat": 1.7}, {"branch": 3, "at": "q = (0, 1/7, 1/11)", "equivalent_wavevectors": 4, "frequency_cm-1": 26, "speed_km_per_s": 3.3, "lifetime_ps": 26, "percent_of_heat": 1.7}, {"branch": 3, "at": "q = (1/9, 1/7, 0)", "equivalent_wavevectors": 4, "frequency_cm-1": 21, "speed_km_per_s": 2.6, "lifetime_ps": 34, "percent_of_heat": 1.4}, {"branch": 3, "at": "q = (1/9, 0, 0)", "equivalent_wavevectors": 2, "frequency_cm-1": 19, "speed_km_per_s": 2.8, "lifetime_ps": 47, "percent_of_heat": 1.4}, {"branch": 2, "at": "q = (0, 0, 1/11)", "equivalent_wavevectors": 2, "frequency_cm-1": 14, "speed_km_per_s": 2.4, "lifetime_ps": 56, "percent_of_heat": 1.2}], "heat_capacity_weighted_anharmonic_linewidth_percent_of_frequency": 3.4, "cubic_forces_at_classical_thermal_displacements_percent_of_harmonic": 17, "four_phonon_percent_of_heat_carrying_phonons_scattering": 13, "tunnelling_percent_of_conductivity": 6}, "structure": {"cell": {"a": 7.326, "b": 10.269, "c": 5.414, "beta": 128.6}, "sites": [["Tl", "4e", 0, 0.1462, 0.25], ["Sb", "4e", 0, 0.5888, 0.25], ["O", "8f", 0.2154, 0.4796, 0.2247]], "relaxed_in": "r²SCAN+rVV10", "starting_structure": "a calculated one, made by putting other elements into a structure from the Materials Project or the Crystallography Open Database and relaxing it with the learned potential PET-OMat"}, "ground_state": {"method": "r²SCAN+rVV10", "program": "dft", "energy_above_hull_meV_per_atom": 10, "magnetic_order": "none"}, "notes_on_the_results": {"notes": ["The direction of the lowest principal value lies along b.", "The conductivity would be 15% higher without four-phonon scattering, and 1% lower in the relaxation-time approximation.", "Our own correction for the longest sound waves, which phono3py's mesh samples poorly, gives 9% of the conductivity.", "The grains' walls are taken to scatter every phonon. The conductivity in grains includes 0.14 W/(m K) of tunnelling, which was calculated again with the walls' scattering added to the modes' widths. The values by axis within one grain include tunnelling.", "Tunnelling isn't calculated again for the mean values without four-phonon scattering and with one isotope of each element, but is held at 0.14 W/(m K).", "By the fitted force constants, the lowest optical mode at Γ is 55 cm⁻¹, moving the atoms mostly along c, with 94% of its kinetic energy on Tl; and the lowest mode of the waves that double the cell, at q = (1/2, 1/2, 1/2), is 31 cm⁻¹, with 73% of its kinetic energy on Tl and 20% on Sb. Under 40 cm⁻¹ the fit can be off by tens of cm⁻¹, and can hide a weak instability. A mode can be low because its atoms are heavy, so these shares needn't show which atom is held most loosely.", "A separate calculation of its harmonic spectrum, by frozen waves, found no imaginary mode at its own wavevectors.", "The remaining notes are on the crystal's structure and ground state.", "The crystal lies 10 meV per atom above another structure of this formula, one from our own calculations in space group Pbcm."]}, "run_times": {"this_property": ["Drawing of randomly displaced supercells: 1 s on 4 vCPUs (AMD EPYC).", "r²SCAN+rVV10 single point, 146 runs: from 4 s (32 atoms, 12 k-points) to 27 s (40 atoms, 12 k-points) on 16 vCPUs, summing to 19 min.", "r²SCAN+rVV10 single point, 36 runs: from 8 s to 12 s (both of those: 24 atoms, 12 k-points) on 4 vCPUs (AMD EPYC), summing to 5.7 min.", "r²SCAN DFPT permittivity and Born charges with their ground state (8 atoms, 90 k-points, further k-points of its own for the field's response): 8 s on 16 vCPUs (AMD EPYC).", "phono3py and FourPhonon, phonon Boltzmann transport with three-phonon scattering and randomly sampled four-phonon processes, after a fit of force constants to given forces (8 atoms, 1,386 three-phonon q-points): 4.0 min on 16 vCPUs (Intel Xeon).", "Together these used 6.4 vCPU-hours."]}}